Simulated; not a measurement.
{"what": "the N 1s, In 3d, Zn 2p and O 1s XPS lines at a defect", "defect": "a vacancy of O", "passivant": "N", "place": "0.3 Å into the amorphous SiO₂ from interface 1, amorphous InGaZnO₄ under amorphous SiO₂", "stack": "amorphous SiO₂ on amorphous InGaZnO₄", "series": ["XPS lines: the passivants of one O vacancy (at O207, a vacancy of O) in a stack of amorphous SiO₂ on amorphous InGaZnO₄, by the passivant", "XPS lines: N at the O vacancy of amorphous SiO₂ in a stack of amorphous SiO₂ on amorphous InGaZnO₄, by its depth at interface 1, amorphous InGaZnO₄ under amorphous SiO₂"], "model": "The clean cell has 245 atoms and is 11.0 × 11.0 Å in the plane. It repeats 14 Å of amorphous InGaZnO₄ and 12 Å of amorphous SiO₂, with no vacuum. The periodic stack has 14 Å of amorphous InGaZnO₄ and 12 Å of amorphous SiO₂, with two abrupt interfaces and no hydrogen. Both glasses were melted and quenched together, with walls to keep their cations from mixing, on the learned potential NEP89, and then annealed on the learned potential PET-MAD, while a restraint kept the layers from polarising along the normal. This one was chosen from 8 that r²SCAN relaxed, by their energies, gaps, built-in fields and odd coordinations. r²SCAN aged it by keeping whichever of 644 local disturbances lowered it, and relaxed its atoms and its period at a fixed area. The disorder of so small a cell leaves a built-in field of about 0.6 V/nm in the amorphous SiO₂, in r²SCAN. It is one model of many possible local structures.", "method": "XPS binding energies by ΔSCF in VASP 6.6.1, with plane waves to 420 eV and PAW potentials, in the screened hybrid HSE06, the meta-GGA r²SCAN and the GGA PBEsol, each self-consistent. A binding energy is the total energy with one core electron taken from one atom, less the ground state's, with the atoms held. The valence electrons relax about the hole. The hole is spherical and has no spin, and the other core electrons are frozen, so there are no multiplets, spin–orbit splittings, satellites or widths. The structures were relaxed beforehand in our DFT code's HSE06. The runs have the one k-point (¼, ¼, ¼). The electron leaves the cell, and the hole's periodic images are removed by this study's own solution of Komsa and Pasquarello's model, with the layers' calculated optical permittivities. That leaves a lone hole at its nearest interface, with the thick layer on each side going on for ever, and with any layer of under 8.5 Å between them as it is. No layer has free carriers. The defect has the lowest form that a search found near its site, from starts that were built by rule or proposed by learned potentials. It's named as it was built, and its bonds show what it became. Only a few of the added and near atoms have a hole. Most near ones were picked for a bond to an added atom or for the largest change of their potential in our DFT code, so they aren't typical. Each charge has the spin that a search for lower electronic states found in our DFT code, and keeps it with the hole. Of the charges that stayed at the defect, those given are up to three that HSE06 has lowest as the Fermi level crosses the upper half of the gap of amorphous InGaZnO₄, with the one at its top, and the neutral one of a bare O vacancy. None under −4 was tried, and those over +4 only for some impurities and added protons. The defect's own images are removed by that model too, with static permittivities, and its cell is lined up with the clean stack at the far atoms. The PAW files are Ga_d, In_d, N, O, Si_GW and Zn. VASP's warning from BRMIX comes once, as a charged cell's run starts from neutral atoms' densities, and is harmless there. Where mixing didn't settle, a run went on by direct minimisation, and any error from FEXCP is that first try's.", "known_errors": "Against measurements, this study's HSE06 values (r²SCAN's at metals) were off on average by 0.32 eV (28.4%) in 55 shifts of atoms at interfaces or defects (with the right sign in 50 of the 51 of 0.3 eV or more), 0.33 eV (12.1%) in 16 shifts between layers (with the right sign in 16 of the 16 of 0.3 eV or more) and 0.42 eV (42% of a typical shift of 1 eV) in 38 lines counted from another element's or from a metal's Fermi level. Our marks are 25% with nine right signs in ten for each of the first two groups, and 0.5 eV for the third. By those, the first misses. Without GeO₂'s values, whose miss led us to change Ge's PAW file, the first group was 0.29 eV (26.6%) off, and the first misses. 49 more measured values have no calculated one. A measured peak's assignment to a bonding is itself often inferred, and some were measured on another shell, as Ga's and Ge's 3d. Of the shifts in the first two groups, In's 2 were 0.20 eV (41%) off, too small; O's 12 were 0.50 eV (32.1%) off. As a test of the frozen core, HSE06's shifts between gas molecules were set against all-electron ΔSCF in PySCF: N 1s was, on average over 5 shifts, 0.07 eV (2%) off; In 3d was, in one shift, within 0.01 eV (1%); Zn 2p was, on average over 2 shifts, 0.07 eV (5%) too small; O 1s was, on average over 15 shifts, 0.02 eV (1%) off. In r²SCAN, a cell of twice the area moved six shifts in three clean stacks by up to 0.04 eV (4% of a shift of 1 eV), and a 4 × 4 mesh of k-points by up to 0.01. A shift between two layers includes this model's interface dipole. Its error can only be judged from the band offsets, which have the functional's own error too. In our DFT code's HSE06 its barrier for holes from amorphous InGaZnO₄ into amorphous SiO₂, as a mean over its interfaces, is 0.81 eV (51%) under one laboratory's measurement. Over this study's defects the size checks average 0.02, 0.03 and 0.07 eV at charges 0, ±1 and ±2 (about 9, 3 and 6% of the initial-state changes), though far-reaching forms have none. At ±3 and ±4, where few have one, the correction for the defect's images averages 0.4 eV (25%). No higher charge has one, so those are the least sure. ", "notes": ["With the defect in charge +5, the passivant has left the vacancy's neighbours, and bonds only to O196 and O83; the vacancy has moved or spread from the site that is named; In28 lies 2.1 Å from its own site in the clean stack; Zn53 lies 4.5 Å from its own site in the clean stack; N246 lies 2.7 Å from the site of O207, on which it was put; 39 bonds beyond the defect's own atoms have formed or broken, so the changes include a rearrangement of the stack; the far atoms' levels scatter by up to 0.27 eV about the model of its charge (27% of a shift of 1 eV), so the correction and line-up that all its values share are less sure. ", "With the defect in charge +1, 9 bonds beyond the defect's own atoms have formed or broken, so the changes include a rearrangement of the stack.", "With the defect in charge −1, 8 bonds beyond the defect's own atoms have formed or broken, so the changes include a rearrangement of the stack.", "No value is given where it wasn't run, as r²SCAN's hole had drawn electrons into an empty level. That is so in HSE06 for N246 in charge +5.", "No value is given where the hole pulls an empty level under the filled ones, and draws electrons into it, which sudden photoemission need not do. That is so in r²SCAN and PBEsol for N246 in charge +5 and O83 in charge +5, and in PBEsol for In28 in charge +5.", "A hole and its periodic images can pull an empty level under the filled ones, and the lowest state then has electrons in that level, which sudden photoemission need not put there. Where that happened or was likely, or the run didn't settle, the value is instead that of the state which direct minimisation reaches from the ground state's orbitals, with no empty bands, of which VASP warns. That is so in r²SCAN for In28 in charge +5.", "No value is given where a run didn't converge or gave no result. That is so in HSE06 for O83 in charge +5."], "conventions": "A shift is positive where the binding energy is higher, and counts from a layer's mean line in the clean stack: In 3d, Zn 2p and O 1s from that of the amorphous InGaZnO₄. A mean line is that of the layer's regular inner atoms, with their mean initial state and the mean screening of up to three of them. A shift's initial-state part is that of the core's Kohn–Sham level in the ground state, and its final-state part is the rest, which comes from how the hole is screened. Each binding energy is calculated as a difference from the same line in a gas, and put on an absolute scale by the measured N 1s at 405.56 eV in NH₃ (as given in Huang, J. Chem. Theory Comput., 20, 7990, 2024), Zn 2p₃/₂ at 1029.1 eV in Zn (as given in J. Chem. Phys., 68, 696, 1978) and O 1s at 539.9 eV in H₂O (as given in Huang, J. Chem. Theory Comput., 20, 7990, 2024). A shift uses no measured value. The valence edge of amorphous InGaZnO₄ is its bulk's, at the layer's middle in the clean stack, in each functional's own bands, and a crystal's includes spin–orbit coupling. Its distance from this cell's last filled level is our DFT code's, with r²SCAN's for PBEsol. A measurement from the Fermi level is higher by that level's height over the edge. An IAO charge is an atom's charge in our DFT code's intrinsic atomic orbitals, in HSE06, without the hole. Atoms keep their numbers in the clean stack. A depth counts from the plane that divides two layers, which an interface's own atoms can lie on either side of. Interface 1 is amorphous InGaZnO₄ under amorphous SiO₂. Interface 2 is amorphous InGaZnO₄ over amorphous SiO₂. Added atoms follow the last. A change is an atom's binding energy with the defect, less its own in the clean stack. Places in Å count from the defect's centre, with z across the layers. In the model of the images the defect is three Gaussian charges of either sign, at that centre and 4 Å above and below it, which add up to its own and are fitted to the far atoms' levels.", "mean_lines_of_the_clean_stack": [{"line": "In 3d", "layer": "amorphous InGaZnO₄", "inner_atoms": 8, "of_which_a_hole_counts_in_the_mean": 3, "shift_eV": "the zero", "In 3d binding energy from the valence edge of amorphous InGaZnO₄, less that of gaseous InCl₃ from the vacuum, eV": {"HSE06": -11.27, "r²SCAN": -10.46, "PBEsol": -10.17}, "standard_deviation_of_their_initial_state_shifts_in_PBEsol_eV": 0.14, "slope_of_the_layer's_initial_state_shifts_along_z_in_PBEsol_eV_per_nm": -0.1, "part of the line that is screening by the other layers, in the continuum model, eV": 0.06}, {"line": "Zn 2p", "layer": "amorphous InGaZnO₄", "inner_atoms": 12, "of_which_a_hole_counts_in_the_mean": 3, "shift_eV": "the zero", "Zn 2p₃/₂ binding energy from the valence edge of amorphous InGaZnO₄, eV": {"HSE06": 1019.2, "r²SCAN": 1019.91, "PBEsol": 1020.07}, "standard_deviation_of_their_initial_state_shifts_in_PBEsol_eV": 0.22, "slope_of_the_layer's_initial_state_shifts_along_z_in_PBEsol_eV_per_nm": -0.1, "part of the line that is screening by the other layers, in the continuum model, eV": 0.05}, {"line": "O 1s", "layer": "amorphous InGaZnO₄", "inner_atoms": 48, "of_which_a_hole_counts_in_the_mean": 3, "shift_eV": "the zero", "O 1s binding energy from the valence edge of amorphous InGaZnO₄, eV": {"HSE06": 527.8, "r²SCAN": 528.65, "PBEsol": 529.04}, "standard_deviation_of_their_initial_state_shifts_in_PBEsol_eV": 0.29, "slope_of_the_layer's_initial_state_shifts_along_z_in_PBEsol_eV_per_nm": -0.1, "part of the line that is screening by the other layers, in the continuum model, eV": 0.04}, {"line": "O 1s", "layer": "amorphous SiO₂", "inner_atoms": 37, "of_which_a_hole_counts_in_the_mean": 3, "shift_eV": {"HSE06": 1.6, "r²SCAN": 1.64, "PBEsol": 1.53}, "O 1s binding energy from the valence edge of amorphous InGaZnO₄, eV": {"HSE06": 529.41, "r²SCAN": 530.29, "PBEsol": 530.57}, "standard_deviation_of_their_initial_state_shifts_in_PBEsol_eV": 0.22, "slope_of_the_layer's_initial_state_shifts_along_z_in_PBEsol_eV_per_nm": 0.53, "part of the line that is screening by the other layers, in the continuum model, eV": -0.09}], "the_same_atoms_in_the_clean_stack": [{"atom": "In28", "place": "0.2 Å into the amorphous SiO₂ from interface 1", "bonds_angstrom": {"O131": 1.981, "O136": 2.146, "O207": 2.146, "O196": 2.155, "O223": 2.243}, "iao_charge": 1.3, "In 3d shift, eV": {"HSE06": 0.32, "r²SCAN": 0.31, "PBEsol": 0.3}, "parts_of_PBEsol's_shift_eV": {"initial_state": 0.0, "final_state": 0.3}}, {"atom": "Zn53", "place": "1.2 Å into the amorphous InGaZnO₄ from interface 1", "bonds_angstrom": {"O207": 1.939, "O83": 1.948, "O85": 1.974, "O243": 1.981}, "iao_charge": 1.53, "Zn 2p shift, eV": {"HSE06": -0.09, "r²SCAN": -0.08, "PBEsol": -0.07}, "parts_of_PBEsol's_shift_eV": {"initial_state": -0.16, "final_state": 0.09}}, {"atom": "O83", "place": "2.4 Å into the amorphous InGaZnO₄ from interface 1", "bonds_angstrom": {"Ga18": 1.852, "Zn53": 1.948, "In25": 2.066}, "bond_angles_degrees": [104, 106, 117], "iao_charge": -0.94, "O 1s shift, eV": {"HSE06": -0.26, "r²SCAN": -0.25, "PBEsol": -0.24}, "parts_of_PBEsol's_shift_eV": {"initial_state": -0.38, "final_state": 0.14}}], "with_the_defect": [{"charge": "+5", "net_spin_moment_mu_B": 0, "Fermi levels at which our DFT code's HSE06 has it lowest of the charges that stayed at the defect, in eV over the valence edge of amorphous InGaZnO₄ where that layer comes nearest, in a gap of 2.62 eV": [0.0], "place": "2.1 Å into the amorphous InGaZnO₄ from interface 1", "new_bonds_angstrom": {"Ga4–O225": 1.9, "Ga16–O68": 2.17, "Ga18–O188": 1.87, "In26–O234": 2.25, "In28–O212": 2.01, "In28–O233": 2.33, "In28–O241": 2.21, "In29–O211": 2.2, "In37–O61": 2.4, "In37–O130": 2.23, "In37–O214": 2.31, "Zn45–O140": 2.1, "Zn51–O103": 2.21, "Zn53–O127": 1.97, "Zn53–O131": 1.92, "Zn53–O223": 1.94, "Zn54–O108": 2.18, "O83–N246": 1.26, "Si151–O243": 1.68, "O196–N246": 1.22}, "broken_bonds_angstrom": {"Ga2–O100": 2.42, "Ga4–O79": 3.35, "Ga4–O234": 2.63, "Ga18–O196": 2.39, "In22–O241": 2.85, "In25–O83": 2.72, "In27–O225": 2.9, "In28–O196": 3.53, "In28–O223": 4.28, "In29–O119": 3.78, "In29–O122": 3.16, "In34–O103": 2.88, "In36–O243": 3.62, "In37–O188": 3.45, "Zn53–O83": 5.41, "Zn53–O85": 4.86, "Zn53–O243": 4.28, "Zn54–O61": 3.3, "Zn59–O117": 2.44, "Zn60–O68": 2.51}, "atoms_with_a_hole": [{"atom": "N246", "which": "added", "place": "2.1 Å into the amorphous InGaZnO₄ from interface 1", "bonds_angstrom": {"O196": 1.224, "O83": 1.256}, "bond_angles_degrees": [112], "iao_charge": 0.35}, {"atom": "In28", "which": "4.0 Å from the defect's centre", "place": "0.7 Å into the amorphous SiO₂ from interface 1", "bonds_angstrom": {"O212": 2.014, "O131": 2.063, "O136": 2.077, "O241": 2.206, "O233": 2.329}, "iao_charge": 1.33, "In 3d shift, eV": {"HSE06": 2.99, "r²SCAN": 2.96}, "change_eV": {"HSE06": 2.67, "r²SCAN": 2.65}}, {"atom": "Zn53", "which": "4.5 Å from the defect's centre", "place": "1.4 Å into the amorphous SiO₂ from interface 1", "bonds_angstrom": {"O131": 1.923, "O223": 1.935, "O127": 1.97, "O190": 2.083}, "iao_charge": 1.55, "Zn 2p shift, eV": {"HSE06": 2.24, "r²SCAN": 2.17, "PBEsol": 2.09}, "parts_of_PBEsol's_shift_eV": {"initial_state": 1.91, "final_state": 0.18}, "change_eV": {"HSE06": 2.33, "r²SCAN": 2.24, "PBEsol": 2.16}, "parts_of_PBEsol's_change_eV": {"initial_state": 2.06, "final_state": 0.1}}, {"atom": "O83", "which": "bonded to the added N", "place": "2.3 Å into the amorphous InGaZnO₄ from interface 1", "bonds_angstrom": {"N246": 1.256, "Ga18": 1.993}, "bond_angles_degrees": [106], "iao_charge": -0.33}], "near_atoms_angstrom": {"N246": [0.0, 0.0, 0.0], "O196": [0.43, -1.12, -0.23], "O83": [-1.24, 0.06, -0.17], "Ga18": [-1.85, -1.82, -0.42], "Zn41": [1.77, 2.14, 0.07], "O85": [-0.01, 2.88, -0.22], "O226": [2.45, 0.91, -1.28], "O73": [-0.03, 1.15, -2.8], "In26": [2.74, -1.13], "O64": [-1.77, -2.26, 1.41], "Ga19": [-0.77, 2.57, -1.87], "O136": [2.96, -1.1, 1.2], "O243": [-1.55, 1.9, 2.59], "Zn58": [-1.19, -0.33, -3.4], "O223": [2.07, 2.28, 2.05], "O212": [0.68, -3.14, 1.92], "Ga20": [1.79, 0.89, -3.21], "In28": [1.99, -1.92, 2.84], "Zn53": [2.55, 1.14, 3.54]}, "PBEsol's initial-state changes of the near atoms' lines, with no hole, eV": {"O196 1s": 4.15, "O83 1s": 4.15, "Ga18 2p": 1.86, "Zn41 2p": 1.08, "O85 1s": 0.58, "O226 1s": 0.87, "O73 1s": 0.93, "In26 3d": 0.94, "Ga19 2p": 1.02, "O136 1s": 1.79, "O243 1s": 1.08, "Zn58 2p": 1.18, "O223 1s": 1.49, "O212 1s": 2.98, "Ga20 2p": 0.81}}, {"charge": "+1", "net_spin_moment_mu_B": 0, "place": "0.3 Å into the amorphous InGaZnO₄ from interface 1", "new_bonds_angstrom": {"Ga18–O188": 2.26, "In26–O234": 2.43, "In28–O212": 2.17, "In28–N246": 2.28, "In37–O130": 2.13, "Zn52–O188": 2.21, "Zn53–O223": 1.94, "Zn53–N246": 1.91, "O83–N246": 1.47, "Si151–N246": 1.78}, "broken_bonds_angstrom": {"In28–O223": 3.27, "In37–O188": 3.03, "Zn53–O83": 2.55}, "atoms_with_a_hole": [{"atom": "N246", "which": "added", "place": "0.3 Å into the amorphous InGaZnO₄ from interface 1", "bonds_angstrom": {"O83": 1.473, "Si151": 1.781, "Zn53": 1.911, "In28": 2.282}, "iao_charge": -0.75, "N 1s binding energy from the valence edge of amorphous InGaZnO₄, eV": {"HSE06": 396.65, "r²SCAN": 397.36, "PBEsol": 397.76}}, {"atom": "In28", "which": "bonded to the added N", "place": "0.1 Å into the amorphous InGaZnO₄ from interface 1", "bonds_angstrom": {"O131": 2.018, "O136": 2.138, "O212": 2.166, "O196": 2.191, "N246": 2.282}, "iao_charge": 1.21, "In 3d shift, eV": {"HSE06": 0.56, "r²SCAN": 0.52, "PBEsol": 0.48}, "parts_of_PBEsol's_shift_eV": {"initial_state": 0.38, "final_state": 0.1}, "change_eV": {"HSE06": 0.24, "r²SCAN": 0.21, "PBEsol": 0.18}, "parts_of_PBEsol's_change_eV": {"initial_state": 0.37, "final_state": -0.19}}, {"atom": "Zn53", "which": "bonded to the added N", "place": "0.5 Å into the amorphous InGaZnO₄ from interface 1", "bonds_angstrom": {"N246": 1.911, "O243": 1.915, "O223": 1.94, "O85": 2.077}, "iao_charge": 1.51, "Zn 2p shift, eV": {"HSE06": 0.37, "r²SCAN": 0.38, "PBEsol": 0.4}, "parts_of_PBEsol's_shift_eV": {"initial_state": 0.53, "final_state": -0.13}, "change_eV": {"HSE06": 0.47, "r²SCAN": 0.45, "PBEsol": 0.47}, "parts_of_PBEsol's_change_eV": {"initial_state": 0.69, "final_state": -0.22}}, {"atom": "O83", "which": "bonded to the added N", "place": "1.6 Å into the amorphous InGaZnO₄ from interface 1", "bonds_angstrom": {"N246": 1.473, "Ga18": 1.929, "In25": 2.252}, "bond_angles_degrees": [105, 106, 121], "iao_charge": -0.52, "O 1s shift, eV": {"HSE06": 1.65, "r²SCAN": 1.6, "PBEsol": 1.56}, "parts_of_PBEsol's_shift_eV": {"initial_state": 1.17, "final_state": 0.39}, "change_eV": {"HSE06": 1.91, "r²SCAN": 1.85, "PBEsol": 1.8}, "parts_of_PBEsol's_change_eV": {"initial_state": 1.54, "final_state": 0.26}}], "near_atoms_angstrom": {"N246": [0.0, 0.0, 0.0], "O83": [-0.63, -0.04, -1.33], "Si151": [-1.3, -0.03, 1.22], "Zn53": [0.9, 1.67, -0.22], "In28": [1.92, -1.22, 0.16], "O184": [-2.62, -0.49, 0.42], "Ga18": [-0.35, -1.83, -1.99], "O64": [-0.82, -2.61, -0.31], "O230": [-0.87, -0.98, 2.45], "O244": [-1.51, 1.47, 1.81], "O196": [1.48, -1.49, -1.97], "O131": [2.29, -0.61, 2.05], "O243": [-0.3, 3.12, 0.16], "In25": [-2.83, 0.36, -1.6], "O223": [2.81, 1.93, -0.05], "O85": [1.07, 2.49, -2.12], "Si174": [-0.91, 2.96, 1.65]}, "PBEsol's initial-state changes of the near atoms' lines, with no hole, eV": {"O83 1s": 1.54, "Si151 2p": 0.43, "Zn53 2p": 0.69, "In28 3d": 0.37, "O184 1s": 0.26, "Ga18 2p": 0.36, "O64 1s": 0.29, "O230 1s": 0.41, "O244 1s": 0.53, "O196 1s": 0.01, "O131 1s": 0.34, "O243 1s": 0.31, "In25 3d": 0.52, "O223 1s": 0.41, "O85 1s": 0.07, "Si174 2p": 0.39}}, {"charge": "−1", "net_spin_moment_mu_B": 0, "Fermi levels at which our DFT code's HSE06 has it lowest of the charges that stayed at the defect, in eV over the valence edge of amorphous InGaZnO₄ where that layer comes nearest, in a gap of 2.62 eV": [2.16, 2.62], "place": "at interface 1", "new_bonds_angstrom": {"Ga18–N246": 1.94, "In28–O127": 2.42, "In28–N246": 2.17, "In36–O70": 2.23, "Zn49–O61": 2.27, "Zn50–O196": 1.99, "Zn53–N246": 2.0, "Si151–N246": 1.74}, "broken_bonds_angstrom": {"Ga18–O70": 3.73, "In28–O196": 3.91, "In36–O66": 3.19, "Zn50–O114": 2.89}, "atoms_with_a_hole": [{"atom": "N246", "which": "added", "place": "at interface 1", "bonds_angstrom": {"Si151": 1.74, "Ga18": 1.936, "Zn53": 2.001, "In28": 2.173}, "iao_charge": -1.17, "N 1s binding energy from the valence edge of amorphous InGaZnO₄, eV": {"HSE06": 394.2, "r²SCAN": 394.95, "PBEsol": 395.46}}, {"atom": "In28", "which": "bonded to the added N", "place": "0.5 Å into the amorphous SiO₂ from interface 1", "bonds_angstrom": {"O131": 1.988, "O223": 2.123, "N246": 2.173, "O136": 2.185, "O127": 2.421}, "iao_charge": 1.26, "In 3d shift, eV": {"HSE06": 0.2, "r²SCAN": 0.18, "PBEsol": 0.17}, "parts_of_PBEsol's_shift_eV": {"initial_state": -0.03, "final_state": 0.2}, "change_eV": {"HSE06": -0.12, "r²SCAN": -0.13, "PBEsol": -0.13}, "parts_of_PBEsol's_change_eV": {"initial_state": -0.03, "final_state": -0.1}}, {"atom": "Zn53", "which": "bonded to the added N", "place": "1.1 Å into the amorphous InGaZnO₄ from interface 1", "bonds_angstrom": {"O243": 1.9, "O85": 1.953, "N246": 2.001, "O83": 2.067}, "iao_charge": 1.51, "Zn 2p shift, eV": {"HSE06": -0.57, "r²SCAN": -0.53, "PBEsol": -0.47}, "parts_of_PBEsol's_shift_eV": {"initial_state": -0.29, "final_state": -0.18}, "change_eV": {"HSE06": -0.48, "r²SCAN": -0.46, "PBEsol": -0.4}, "parts_of_PBEsol's_change_eV": {"initial_state": -0.13, "final_state": -0.27}}, {"atom": "O83", "which": "2.8 Å from the defect's centre", "place": "2.5 Å into the amorphous InGaZnO₄ from interface 1", "bonds_angstrom": {"Ga18": 1.888, "Zn53": 2.067, "In25": 2.073}, "bond_angles_degrees": [88, 108, 110], "iao_charge": -0.93, "O 1s shift, eV": {"HSE06": -0.8, "r²SCAN": -0.78, "PBEsol": -0.73}, "parts_of_PBEsol's_shift_eV": {"initial_state": -0.73, "final_state": 0.0}, "change_eV": {"HSE06": -0.54, "r²SCAN": -0.53, "PBEsol": -0.49}, "parts_of_PBEsol's_change_eV": {"initial_state": -0.35, "final_state": -0.14}}], "near_atoms_angstrom": {"N246": [0.0, 0.0, 0.0], "Si151": [-1.43, 0.02, 0.99], "Ga18": [-0.38, -1.07, -1.57], "Zn53": [-0.45, 1.63, -1.08], "In28": [2.1, -0.03, 0.57], "O83": [-1.3, 0.32, -2.44], "O244": [-1.78, 1.51, 1.52], "O230": [-1.27, -0.9, 2.31], "O184": [-2.76, -0.44, 0.11], "O64": [-1.29, -2.54, -0.83], "O223": [2.3, 1.9, -0.31], "O131": [1.91, -0.37, 2.52], "O196": [0.82, -1.6, -2.78], "O243": [-0.9, 3.26, -0.23], "Si174": [-1.3, 3.04, 1.3], "O212": [1.15, -3.36, -0.22], "O136": [3.24, -1.17, -0.9]}, "PBEsol's initial-state changes of the near atoms' lines, with no hole, eV": {"Si151 2p": -0.13, "Ga18 2p": -0.44, "Zn53 2p": -0.13, "In28 3d": -0.03, "O83 1s": -0.35, "O244 1s": -0.26, "O230 1s": -0.28, "O184 1s": 0.02, "O64 1s": -0.3, "O223 1s": -0.1, "O131 1s": -0.12, "O196 1s": -0.61, "O243 1s": -0.67, "Si174 2p": -0.35, "O212 1s": -0.55, "O136 1s": 0.02}}], "agreement_of_the_functionals_on_the_changes": {"margin": 0.1, "all methods": {"on_each_atom's_sign": {"agree": 8, "disagree": 0}, "on_each_pair's_order": {"agree": 27, "disagree": 0, "too_close_to_tell": 1}}, "r²SCAN against HSE06": {"on_each_atom's_sign": {"agree": 8, "disagree": 0}, "on_each_pair's_order": {"agree": 27, "disagree": 0, "too_close_to_tell": 1}, "mean_difference": -0.025, "mean_absolute_difference_as_percent_of_the_mean_size": 3.0, "mean_absolute_difference_in_changes_between_atoms_as_percent_of_their_mean_size": 2.8}, "PBEsol against HSE06": {"on_each_atom's_sign": {"agree": 7, "disagree": 0}, "on_each_pair's_order": {"agree": 20, "disagree": 0, "too_close_to_tell": 1}, "mean_difference": -0.0314, "mean_absolute_difference_as_percent_of_the_mean_size": 7.9, "mean_absolute_difference_in_changes_between_atoms_as_percent_of_their_mean_size": 8.1}}, "median minutes for one hole on 32 CPUs, with each functional starting from the last one's orbitals": {"PBEsol": 8.4, "r²SCAN": 6.4, "HSE06": 60.2}, "run_times": ["single points of the ground state in VASP, in PBEsol, then r²SCAN, then HSE06, 4 runs (245 atoms): 4,713 to 6,300 s each on 32 vCPUs (AMD EPYC, Intel Xeon).", "single points with a core hole in VASP, in PBEsol, then r²SCAN, then HSE06, 26 runs (245 atoms): 2,854 to 8,265 s each on 32 vCPUs (AMD EPYC, Intel Xeon).", "single points with a core hole in VASP, in PBEsol, then r²SCAN, 2 runs (245 atoms): 2,310 to 6,392 s each on 32 vCPUs (AMD EPYC, Intel Xeon).", "single points with a core hole and no empty bands in VASP, from PBEsol's ground state, in PBEsol, then r²SCAN (245 atoms): 1,276 s on 32 vCPUs (AMD EPYC)."]}